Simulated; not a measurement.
{"formula": "C8H9CoNO6", "space_group": "P-1", "property": "effective masses", "method": {"name": "r²SCAN+rVV10 without spin–orbit coupling or phonons, as the bare bands' conductivity masses, averaged over each edge's carriers at 300 K", "program": "The DFT code and BoltzTraP2 26.3.1", "known_error": "We have no test on magnets or on bands as narrow as its electrons' and holes', whose masses depend strongly on the functional, and whose real carriers often hop as small polarons."}, "notes": ["A carrier's mass is the harmonic mean over directions.", "The distance to the next band is the least at one k-point, among the states within 0.1 eV of the edge.", "The moments are held in their order, which a real crystal may have lost at 300 K. Another order, even of nearly the same energy, can halve or double a heavy mass.", "Values are capped at 50 mₑ. A heavier mass is only rough, and the interpolation's noise can make it far too light.", "Coordinates of k are in the reciprocal axes of the conventional cell.", "The remaining notes are on the crystal's structure and ground state.", "Without a U, the gap in r²SCAN+rVV10 of a compound with moments on an open d shell can be several times too narrow.", "r²SCAN+rVV10 can choose the wrong magnetic order, or give one to a crystal that really has none."], "caution": "Some of these results are doubtful; see the notes after them.", "structure": {"cell": {"a": 6.436, "b": 7.943, "c": 10.179, "alpha": 113.31, "beta": 101.12, "gamma": 98.96}, "sites": [["N", "2i", 0.1351, 0.4538, 0.2024], ["H", "2i", 0.0149, 0.4071, 0.1046], ["H", "2i", 0.0686, 0.419, 0.2744], ["H", "2i", 0.1002, 0.2792, 0.5818], ["H", "2i", 0.1461, 0.1066, 0.3855], ["H", "2i", 0.1941, 0.8409, 0.8834], ["H", "2i", 0.2403, 0.2414, 0.7078], ["H", "2i", 0.266, 0.3482, 0.9546], ["H", "2i", 0.4027, 0.1249, 0.4352], ["H", "2i", 0.3978, 0.3824, 0.3942], ["Co", "2i", 0.2023, 0.7587, 0.3046], ["C", "2i", 0.2383, 0.7468, 0.6047], ["C", "2i", 0.3094, 0.3691, 0.1761], ["C", "2i", 0.331, 0.7797, 0.8657], ["C", "2i", 0.3788, 0.7721, 0.1108], ["C", "2i", 0.3622, 0.3231, 0.0417], ["C", "2i", 0.3832, 0.733, 0.7316], ["C", "2i", 0.4369, 0.3412, 0.2888], ["C", "2i", 0.4559, 0.7485, 0.9778], ["O", "2i", 0.0413, 0.7428, 0.6009], ["O", "2i", 0.1213, 0.2979, 0.6849], ["O", "2i", 0.1733, 0.7483, 0.0953], ["O", "2i", 0.2553, 0.0464, 0.415], ["O", "2i", 0.3253, 0.7538, 0.5038], ["O", "2i", 0.5051, 0.8034, 0.2341]], "relaxed_in": "r²SCAN+rVV10", "starting_structure": "a measured one from the Crystallography Open Database"}, "values": {"electron_mass_mₑ": "over 50", "electron_masses_by_direction_mₑ": {"at 2° from c": 35, "at 10° from a": "over 50", "at 4° from the normal to the ac plane": "over 50"}, "electron_density_of_states_mass_mₑ": 19, "effective_density_of_conduction_states_at_300_K_per_cm3": 2e+21, "conduction_bottom_at": "Γ", "distance_to_the_next_conduction_band_of_its_spin_eV": 0.36, "hole_mass_mₑ": "over 50", "hole_masses_by_direction_mₑ": {"at 5° from c": "over 50", "at 4° from the normal to the ac plane": "over 50", "at 13° from a": "over 50"}, "hole_density_of_states_mass_mₑ": 27, "effective_density_of_valence_states_at_300_K_per_cm3": 3.4e+21, "valence_top_at": "zone-boundary point k = (0.5, −0.5, 0)", "distance_to_the_next_valence_band_of_its_spin_eV": 0.07}, "ground_state": {"method": "r²SCAN+rVV10", "program": "dft", "energy_above_hull_meV_per_atom": 127, "magnetic_order": "antiferromagnetic"}, "notes_on_the_results": {"notes": ["The conduction band comes within 0.02 eV of its bottom at the zone-boundary point k = (0, 0.5, 0) too.", "Electrons, whose edge lies at Γ: 35.3 mₑ at 2° from c, 110 at 10° from a and 980 at 4° from the normal to the ac plane, with a harmonic mean of 78. Their band comes within 0.02 eV of that edge at the zone-boundary point k = (0, 0.5, 0), where the gap counts as direct. Their density-of-states mass, with all bands and valleys, is 18.8 mₑ. At the edge's own wavevector, the next band of its spin lies 0.47 eV higher. Among the states within 0.1 eV of the edge, that vertical distance falls to about 0.36 eV.", "The valence band comes within 0.02 eV of its top at the zone-boundary point k = (0, 0.5, 0) too.", "Holes, whose edge lies at the zone-boundary point k = (0.5, −0.5, 0): 240 mₑ at 5° from c, 1100 at 4° from the normal to the ac plane and 2600 at 13° from a, with a harmonic mean of 560. Their band comes within 0.02 eV of that edge at the zone-boundary point k = (0, 0.5, 0), where the gap counts as direct. Their density-of-states mass, with all bands and valleys, is 26.5 mₑ. At the edge's own wavevector, the next band of its spin lies 0.10 eV lower. Among the states within 0.1 eV of the edge, that vertical distance falls to about 0.07 eV.", "HSE06 puts the conduction bottom at zone-boundary point k = (0, 0, 0.5), so the electrons' masses may differ from these.", "HSE06 puts the valence top at zone-boundary point k = (0, 0, 0.5), so the holes' masses may differ from these.", "The gap of these bands, 1.82 eV, is well under HSE06's, 3.70, but HSE06 can overstate the gaps of such compounds, so either may be the nearer."]}, "run_times": {"this_property": ["r²SCAN+rVV10 single point with band energies, 5 runs (50 atoms, 96 k-points, spin-polarised): from 1.8 min (bands at 2 k-points) to 6.1 min (bands at 320 k-points) on 16 vCPUs (AMD EPYC), summing to 18 min.", "BoltzTraP2, band interpolation and Boltzmann transport (50 atoms, 10 bands, 71 irreducible k-points): 4 s on 4 vCPUs (AMD EPYC).", "Together these used 4.9 vCPU-hours."]}}